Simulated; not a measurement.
{"formula": "CsTa3O6(SeO3)2", "space_group": "P-3m1", "property": "point defect", "of": {"defect": "Cs vacancy"}, "method": {"name": "r²SCAN supercell at one k-point, searched from several starting structures in PBEsol, corrected for its size, and set against HSE06's band edges", "program": "VASP 6.6.1, with our DFT code for the band edges and the permittivity, and pydefect 0.10.1 for the correction"}, "notes": ["Charges from +1 to −1 were calculated, in a supercell of 54 atoms whose images lie 9.6 Å apart. There, at one mean-value k-point, away from Γ, VASP relaxed seven defect structures with PBEsol, and then, with r²SCAN, the best at each charge that the defect held. A relaxation stops, often at its first step in the second functional, once it is predicted to gain under 4 meV more in the first or 8 meV in the second, and that gain is counted. One that runs out of steps may have up to 50 meV left. The size correction (after Kumagai and Oba) uses a static permittivity of 8 to 61 by axis.", "In such a compound of Ta, HSE06's gap may be too wide as well as too narrow, and the levels' depths err with it. The edges' error also passes into the formation energies of charged states, and of those with a shallow or localised carrier.", "The remaining notes are on the crystal's structure and ground state.", "In a wide-gap oxide of Ti, V, Nb, Ta, Mo or W, the gap in r²SCAN is typically 0 to 15% below the measured edge of absorption, by our tests."], "caution": "Some of these results are doubtful; see the notes after them.", "structure": {"cell": {"a": 5.549, "c": 10.662}, "sites": [["Cs", "1a", 0, 0, 0], ["Ta", "1b", 0, 0, 0.5], ["Ta", "2d", "1/3", "2/3", 0.3016], ["Se", "2d", "1/3", "2/3", 0.7501], ["O", "6i", 0.1658, 0.8342, 0.3918], ["O", "6i", 0.4925, 0.5075, 0.8233]], "relaxed_in": "r²SCAN", "starting_structure": "a measured one from the Crystallography Open Database"}, "values": {"host_band_gap_eV": 4.14, "stable_charges": [-1], "further_charges_may_be_stable": true, "transition_levels": [], "formation_energy_with_fermi_level_at_valence_band_top_eV": {"-1": 3.12}, "formation_energy_with_fermi_level_in_mid_gap_eV": 1.04, "growth_for_these_energies": {"favours_the_defect": "most", "chemical_potentials_from_elements_at_0_K_eV": {"Cs": -3.95}, "in_equilibrium_with": ["O₂ gas at 1000 K and 1 bar", "solid Ta₂O₃(SeO₃)₂ (structure by analogy)", "solid Ta₂O₅ (structure by analogy)"]}, "opposite_growth": {"chemical_potentials_from_elements_at_0_K_eV": {"Cs": -2.89}, "in_equilibrium_with": ["elemental Se", "solid Cs₂Se₂O₅ (structure by analogy)", "solid Cs₃Ta₅O₁₄ from the Materials Project"], "adds_to_formation_energy_eV": 1.06}}, "ground_state": {"method": "r²SCAN", "program": "our DFT code", "energy_above_hull_meV_per_atom": 0, "magnetic_order": "none"}, "notes_on_the_results": {"notes": ["Aligned by the mean electrostatic potential, HSE06's valence-band top lies 0.71 eV below r²SCAN's, and its conduction-band bottom 0.29 eV above r²SCAN's, whose gap is 3.14 eV with the supercell's settings. These values leave out spin–orbit coupling, which narrows the ground state's gap by 0.08 eV. Unless it is said below, a deep level stays put while those edges move, so its depth changes by that edge's shift.", "It isn't known whether the defect can turn positive.", "At a charge of −1, its 12 nearest O (at first 3.35 Å away) move about 0.05 Å outwards. At a charge of 0 the defect has the localised hole. 59% of its orbital is on one O, with 24% in all on two more O nearby. The first O's bond to Se, of 1.71 Å, lengthens by 0.06 Å, its bond to Ta, of 2.12 Å, lengthens by 0.18 Å, and its bond to Cs, of 3.33 Å, lengthens by 0.10 Å.", "At a charge of +1 it or the atoms near it can rearrange, but the best such structure that was found misses being stable by 0.49 eV where it comes nearest: its 12 nearest O (at first 3.35 Å away) move by up to 0.2 Å outwards and 0.3 Å inwards, and two O have formed a bond of 1.52 Å.", "The following capture's numbers are only for information, and aren't settled, since the energy of one of its two charges isn't. At a charge of 0 the defect can capture an electron from the conduction-band bottom, which frees 3.71 eV. The atoms then move, by 3.4 amu^½ Å in mass-weighted distance, and give 1.13 eV to phonons, so the emission peaks at 2.58 eV. Of that relaxation, 0.44 eV is the correction for the cell's size, mostly for the ions' polarisation beyond it. The motion and its forces are only those within the cell. By the forces that set off that motion, the phonons' mean energy is 59 meV, and so the Huang–Rhys factor is 19. That makes the band 0.61 eV wide at half its height in the cold, and 0.67 eV at 300 K. The two states' parabolas cross 1.5 eV up, which is the classical barrier to capture without light. Any error in HSE06's gap passes into these energies.", "A hole traps itself beside it by 0.43 eV, and in the perfect crystal by 0.84 eV, so the defect hardly binds it, and the energy and levels at a charge of 0 aren't counted.", "These numbers aren't settled, and are only for information. With the Fermi level at the valence-band top, the formation energy came out at 3.17 eV at a charge of +1 and 2.68 eV at 0. A localised carrier's energy is from an orbital of the distorted cell without it, and moves with its band edge from r²SCAN to HSE06. Counted from the valence-band top, the runs put the level (0/−1) at 0.43 eV.", "O₂ is taken as no richer than at 1000 K and 1 bar, and all else is at 0 K. With the Fermi level less than 1.03 eV below the conduction-band bottom its energy is below zero, so it would form until it had pushed the Fermi level back."], "on_the_method": {"known_error": "This sort of defect wasn't checked systematically, but donors' levels deeper than 0.1 eV were 0.4 eV from measured ones on average, and anion vacancies' 0.6 eV; formation energies were 0.5 eV off for Schottky and Frenkel pairs, nearly all in halides, and a like calculation of neutral oxygen vacancies was 0.8 eV off."}}, "run_times": {"this_property": ["Our DFT code, r²SCAN single point (18 atoms, 48 k-points): 10 s on 4 vCPUs (Intel Xeon).", "Our DFT code, HSE06 single point with band energies (18 atoms, 36 k-points, bands at 1 k-point): 47 s on 16 vCPUs (AMD EPYC).", "Our DFT code, r²SCAN single point with band energies (18 atoms, 81 k-points, bands at 4 k-points): 12 s on 4 vCPUs (Intel Xeon).", "Our DFT code, r²SCAN DFPT Γ-point phonons, permittivity and Born charges with their ground state (18 atoms, 48 k-points, further k-points of its own for the field's response): 40 s on 16 vCPUs (AMD EPYC).", "pydefect, finite-size charge corrections, 12 runs: 2 to 3 s each on 4 vCPUs (AMD EPYC), summing to 30 s.", "Its runs, timed or not, include those on the perfect crystal, and any on an element, but not those behind its hull of competing phases."]}}